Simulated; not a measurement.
{"material": "amorphous Ga₀.₆Zn₀.₄O₁.₃ on Si", "family": "amorphous insulators on silicon, germanium and other cubic channels", "design": {"channel": "Si", "host": "Ga", "guest": "Zn", "share": 0.4, "nitrogen": 0}, "what": "one periodic stack of amorphous Ga₀.₆Zn₀.₄O₁.₃ and Si(001), with two interfaces", "formula": "Ga36Zn24O94Si88", "method": "A stack is periodic, with two abrupt interfaces on Si(001), and has no native oxide, interlayer, hydrogen or fixed charge. The insulator has just enough extra anions to take the electrons of the faces' cut bonds. The insulator was melted and quenched between the faces by the learned potential PET-MAD, with every mass set to 25 u, under restraints that keep the channel whole, its back bonds free of anions, the anions apart and the film unpolarised. Then r²SCAN relaxed it for up to about eight steps at one k-point, with the channel's inner planes held, and lined up the two sides by the potentials at their atoms. The insulator's edges are medians over 6 cells of the glass alone, which PET-MAD quenched and r²SCAN relaxed. They are from PBE0 with 1/ε∞ of exact exchange, in one snapshot of PET-MAD's zero-point and 300 K vibrations. The channel's edges are HSE06's at r²SCAN's lattice, with the valence edge raised as spin–orbit coupling raises r²SCAN's. The code is our DFT code, but for the channel's lattice and spin–orbit shift and the glass's ε∞, which are VASP's.", "check_against_measurements": {"summary": "This method failed its check, against internal photoemission from one group on 12 channels and photoemission from seven groups on silicon. Between channels, a change in the insulator's conduction edge over the channel's valence edge was 0.68 eV off (root mean square), where 0.5 was allowed and predicting no change gives 0.70. A change of insulator was 0.69 eV off for electrons, against 0.64, and 0.87 for holes, against 0.92. Without silica, both were about twice as far off as predicting no change. Against internal photoemission, the conduction edges of insulators other than silica lay 0.5 eV too low on silicon, on average, and 0.5 eV too high on germanium. Barriers for holes were 0.7 eV too high on average, and Al₂O₃'s and HfO₂'s on silicon 0.9 to 2.3 eV too high. Nine of the alloy channels weren't compared, SiGe among them. The channel's gap, which the barrier for electrons subtracts, is unchecked, as are the density, the permittivity and the bonds.", "properties": {}}, "caveats": ["The potential feels no long-range field, and it sets where the ions near the interface end up, and so the interface's dipole. Melting eight pairs again in r²SCAN moved their mean barriers by up to 0.7 eV, and the standard errors leave that out.", "A stack has a gap if r²SCAN gives it over 0.3 eV at its one k-point. The others are averaged in, and the mean is unsound if they are the majority.", "By our own rule, a cell is partly crystallised if its cations' strongest Bragg peak is over half a perfect crystal's. Glassy ones have 0.15 to 0.4 of it, and some lie between.", "The hybrid's gaps of these glasses can miss those of real films by about 2 eV either way. Silica's is 9.9 eV against a measured 8.9 (Afanas'ev and Stesmans, 2000)."], "this_stack": {"electron_barrier_ev": null, "hole_barrier_ev": null, "r2scan_gap_at_one_k_point_ev": 0.1}, "mean_of_all_stacks": {"electron_barrier_ev": null, "hole_barrier_ev": null, "percent_with_a_gap": 30.0}, "partly_crystallised": false, "strongest_bragg_peak_of_the_cations": 0.237, "mean_atom_of_the_channel_faces": {"bonds_to_insulator_anions": 2.0, "bonds_to_insulator_cations": 0.0, "bonds_along_the_face": 0.0, "share_with_under_four_bonds": 0.0}, "largest_force_left_ev_angstrom": 0.115, "quench_ps": 14.7, "structure_from_learned_potential": {"lattice_angstrom": [[10.88, 0.0, 0.0], [0.0, 10.88, 0.0], [0.0, 0.0, 32.709]], "sites_fractional": [["Si", 0.024, 0.0068, 0.4161], ["Si", 0.2243, 0.2182, 0.417], ["Si", 0.981, 0.4665, 0.4159], ["Si", 0.2637, 0.7692, 0.4152], ["Si", 0.4833, 0.9622, 0.4162], ["Si", 0.7737, 0.2607, 0.4142], ["Si", 0.5237, 0.5125, 0.4204], ["Si", 0.7313, 0.7231, 0.4224], ["Si", 0.1234, 0.3636, 0.3736], ["Si", 0.3792, 0.1191, 0.3778], ["Si", 0.1293, 0.8743, 0.3718], ["Si", 0.3753, 0.6179, 0.3778], ["Si", 0.6265, 0.3723, 0.376], ["Si", 0.8798, 0.1165, 0.3745], ["Si", 0.6287, 0.862, 0.3755], ["Si", 0.8773, 0.6221, 0.3786], ["Si", 0.9973, 0.2447, 0.3316], ["Si", 0.2535, 0.0024, 0.3324], ["Si", 0.9976, 0.7477, 0.334], ["Si", 0.2495, 0.4969, 0.3344], ["Si", 0.4986, 0.2491, 0.3347], ["Si", 0.7485, 0.9956, 0.334], ["Si", 0.4975, 0.7437, 0.3335], ["Si", 0.7501, 0.5015, 0.3341], ["Si", 0.125, 0.125, 0.291], ["Si", 0.375, 0.375, 0.291], ["Si", 0.125, 0.625, 0.291], ["Si", 0.375, 0.875, 0.291], ["Si", 0.625, 0.125, 0.291], ["Si", 0.875, 0.375, 0.291], ["Si", 0.625, 0.625, 0.291], ["Si", 0.875, 0.875, 0.291], ["Si", 0.0, 0.0, 0.2495], ["Si", 0.25, 0.25, 0.2495], ["Si", 0.0, 0.5, 0.2495], ["Si", 0.25, 0.75, 0.2495], ["Si", 0.5, 0.0, 0.2495], ["Si", 0.75, 0.25, 0.2495], ["Si", 0.5, 0.5, 0.2495], ["Si", 0.75, 0.75, 0.2495], ["Si", 0.125, 0.375, 0.2079], ["Si", 0.375, 0.125, 0.2079], ["Si", 0.125, 0.875, 0.2079], ["Si", 0.375, 0.625, 0.2079], ["Si", 0.625, 0.375, 0.2079], ["Si", 0.875, 0.125, 0.2079], ["Si", 0.625, 0.875, 0.2079], ["Si", 0.875, 0.625, 0.2079], ["Si", 0.0, 0.25, 0.1663], ["Si", 0.25, 0.0, 0.1663], ["Si", 0.0, 0.75, 0.1663], ["Si", 0.25, 0.5, 0.1663], ["Si", 0.5, 0.25, 0.1663], ["Si", 0.75, 0.0, 0.1663], ["Si", 0.5, 0.75, 0.1663], ["Si", 0.75, 0.5, 0.1663], ["Si", 0.125, 0.125, 0.1247], ["Si", 0.375, 0.375, 0.1247], ["Si", 0.125, 0.625, 0.1247], ["Si", 0.375, 0.875, 0.1247], ["Si", 0.625, 0.125, 0.1247], ["Si", 0.875, 0.375, 0.1247], ["Si", 0.625, 0.625, 0.1247], ["Si", 0.875, 0.875, 0.1247], ["Si", 0.0014, 0.0015, 0.0828], ["Si", 0.2508, 0.2494, 0.0809], ["Si", 0.9988, 0.5027, 0.0832], ["Si", 0.2542, 0.7487, 0.0839], ["Si", 0.5009, 0.9986, 0.0821], ["Si", 0.7446, 0.2579, 0.0836], ["Si", 0.5012, 0.4991, 0.0813], ["Si", 0.7516, 0.7506, 0.0816], ["Si", 0.1204, 0.3772, 0.0412], ["Si", 0.3826, 0.1275, 0.0385], ["Si", 0.1309, 0.8745, 0.043], ["Si", 0.3842, 0.6329, 0.0408], ["Si", 0.6248, 0.3781, 0.0369], ["Si", 0.8783, 0.1387, 0.0452], ["Si", 0.6241, 0.8712, 0.0395], ["Si", 0.8865, 0.6353, 0.0394], ["Si", 0.9662, 0.2837, 0.9985], ["Si", 0.2706, 0.9788, 0.0017], ["Si", 0.0458, 0.7319, 0.9965], ["Si", 0.241, 0.5174, 0.0049], ["Si", 0.5374, 0.2158, 0.9939], ["Si", 0.7487, 0.0172, 0.0074], ["Si", 0.4822, 0.7724, 0.9915], ["Si", 0.7671, 0.5029, 0.0001], ["Zn", 0.4516, 0.4059, 0.7046], ["Ga", 0.0459, 0.9936, 0.7148], ["O", 0.924, 0.4402, 0.5815], ["O", 0.2634, 0.6987, 0.7742], ["O", 0.5213, 0.7352, 0.9465], ["O", 0.8085, 0.8155, 0.9029], ["O", 0.3876, 0.4619, 0.6493], ["Ga", 0.2966, 0.0877, 0.7721], ["O", 0.1878, 0.4903, 0.6106], ["Zn", 0.1826, 0.427, 0.4772], ["Zn", 0.1305, 0.0969, 0.6265], ["O", 0.9886, 0.6287, 0.7475], ["Ga", 0.1121, 0.7474, 0.7521], ["O", 0.8656, 0.3944, 0.9842], ["O", 0.0432, 0.5034, 0.4585], ["Ga", 0.9766, 0.9543, 0.8069], ["Ga", 0.7636, 0.906, 0.7653], ["O", 0.1904, 0.0433, 0.5734], ["O", 0.2078, 0.023, 0.9587], ["Zn", 0.6919, 0.4026, 0.6649], ["Ga", 0.7311, 0.6956, 0.6309], ["Ga", 0.9281, 0.59, 0.6939], ["O", 0.6421, 0.0044, 0.7485], ["O", 0.9947, 0.6899, 0.5157], ["O", 0.0683, 0.2539, 0.6393], ["Ga", 0.3973, 0.7605, 0.568], ["Ga", 0.8266, 0.0163, 0.5601], ["O", 0.6984, 0.7747, 0.7372], ["O", 0.8192, 0.8925, 0.8194], ["O", 0.0997, 0.8422, 0.8015], ["O", 0.3846, 0.3337, 0.5574], ["Ga", 0.117, 0.4211, 0.8489], ["Ga", 0.1834, 0.9154, 0.9123], ["Ga", 0.1141, 0.8938, 0.5669], ["O", 0.0759, 0.8244, 0.6178], ["Zn", 0.9042, 0.5987, 0.5551], ["O", 0.7677, 0.7744, 0.4689], ["O", 0.861, 0.1755, 0.5572], ["Zn", 0.4733, 0.638, 0.6493], ["O", 0.7449, 0.3375, 0.8793], ["Ga", 0.2374, 0.3719, 0.7716], ["O", 0.7885, 0.5041, 0.7104], ["Zn", 0.0903, 0.1746, 0.9092], ["O", 0.0355, 0.0002, 0.8987], ["O", 0.1231, 0.1137, 0.4308], ["Ga", 0.683, 0.4605, 0.8435], ["O", 0.6662, 0.609, 0.872], ["Zn", 0.3801, 0.0069, 0.688], ["O", 0.7983, 0.2883, 0.6414], ["O", 0.6553, 0.3611, 0.5715], ["O", 0.8715, 0.718, 0.662], ["O", 0.3367, 0.9685, 0.8948], ["O", 0.2486, 0.2477, 0.9038], ["O", 0.5355, 0.4405, 0.8147], ["Zn", 0.3587, 0.0294, 0.5908], ["Ga", 0.916, 0.8301, 0.4935], ["O", 0.9811, 0.0374, 0.666], ["O", 0.6093, 0.7959, 0.6517], ["O", 0.5106, 0.1249, 0.6043], ["Zn", 0.521, 0.7299, 0.8887], ["Zn", 0.5781, 0.1444, 0.7193], ["O", 0.4955, 0.1463, 0.8627], ["O", 0.9645, 0.1204, 0.8161], ["O", 0.4248, 0.4265, 0.8837], ["Ga", 0.4073, 0.5324, 0.8394], ["O", 0.4989, 0.2275, 0.9454], ["O", 0.6506, 0.1166, 0.9882], ["O", 0.6239, 0.6204, 0.4326], ["O", 0.253, 0.5368, 0.5153], ["Zn", 0.7594, 0.3556, 0.7463], ["O", 0.5271, 0.1906, 0.5143], ["O", 0.3179, 0.4412, 0.9715], ["Zn", 0.8663, 0.2006, 0.8588], ["O", 0.0078, 0.3095, 0.8723], ["O", 0.9565, 0.9149, 0.5427], ["Ga", 0.444, 0.989, 0.851], ["Ga", 0.2141, 0.8072, 0.6526], ["Ga", 0.5921, 0.8767, 0.7057], ["O", 0.3332, 0.9547, 0.8088], ["Ga", 0.7311, 0.9268, 0.8667], ["O", 0.474, 0.4604, 0.4648], ["O", 0.4269, 0.8468, 0.7166], ["O", 0.572, 0.8834, 0.8598], ["O", 0.277, 0.412, 0.7202], ["Ga", 0.8114, 0.3051, 0.5854], ["O", 0.3978, 0.124, 0.7303], ["O", 0.4853, 0.9033, 0.5803], ["O", 0.797, 0.452, 0.7975], ["O", 0.261, 0.4651, 0.8183], ["O", 0.3719, 0.8675, 0.4271], ["Zn", 0.9101, 0.3917, 0.9173], ["O", 0.7242, 0.2009, 0.4553], ["Ga", 0.529, 0.2468, 0.5679], ["Zn", 0.4248, 0.2913, 0.8396], ["O", 0.564, 0.0185, 0.6731], ["O", 0.3723, 0.8757, 0.9882], ["O", 0.2371, 0.6614, 0.6908], ["Zn", 0.4153, 0.3082, 0.4936], ["O", 0.4887, 0.5869, 0.7172], ["O", 0.5494, 0.9854, 0.46], ["O", 0.1695, 0.5009, 0.8976], ["Ga", 0.2967, 0.4042, 0.9188], ["O", 0.1305, 0.8516, 0.7081], ["Ga", 0.0686, 0.6384, 0.8897], ["O", 0.8719, 0.368, 0.4265], ["Zn", 0.6237, 0.5333, 0.5773], ["O", 0.2612, 0.9793, 0.6486], ["Ga", 0.9512, 0.5178, 0.7897], ["O", 0.9248, 0.9448, 0.7513], ["O", 0.4742, 0.7451, 0.515], ["O", 0.9712, 0.9327, 0.4544], ["O", 0.2308, 0.7882, 0.5449], ["O", 0.6355, 0.5521, 0.6404], ["O", 0.6064, 0.3199, 0.7137], ["O", 0.4511, 0.5802, 0.5708], ["O", 0.167, 0.7747, 0.8787], ["O", 0.3438, 0.7344, 0.6232], ["O", 0.0302, 0.5693, 0.8356], ["O", 0.9916, 0.2431, 0.9519], ["Ga", 0.6424, 0.1007, 0.4881], ["Zn", 0.3665, 0.1282, 0.9206], ["Ga", 0.597, 0.9659, 0.6192], ["Ga", 0.0052, 0.2106, 0.7703], ["O", 0.0431, 0.4876, 0.6719], ["O", 0.1427, 0.6195, 0.9863], ["Ga", 0.2593, 0.7922, 0.8249], ["Zn", 0.6299, 0.2029, 0.8999], ["O", 0.8408, 0.9574, 0.9751], ["O", 0.0347, 0.7954, 0.9504], ["O", 0.7513, 0.6623, 0.5756], ["Zn", 0.6583, 0.6103, 0.7271], ["Ga", 0.7738, 0.6469, 0.9138], ["Zn", 0.6066, 0.8445, 0.503], ["Ga", 0.1647, 0.6787, 0.5068], ["Zn", 0.9185, 0.8845, 0.6395], ["O", 0.888, 0.2386, 0.732], ["O", 0.715, 0.9789, 0.519], ["Zn", 0.4294, 0.5804, 0.5061], ["O", 0.9273, 0.5736, 0.9128], ["O", 0.3931, 0.6974, 0.8471], ["O", 0.7692, 0.9489, 0.6089], ["Zn", 0.9226, 0.2114, 0.6732], ["O", 0.7167, 0.5746, 0.9607], ["O", 0.1902, 0.7287, 0.455], ["O", 0.0625, 0.3695, 0.7849], ["Ga", 0.0438, 0.4066, 0.6193], ["Ga", 0.2232, 0.5018, 0.6707], ["O", 0.2697, 0.2857, 0.4597], ["Ga", 0.922, 0.9141, 0.9306], ["O", 0.1304, 0.1043, 0.7495], ["Ga", 0.3645, 0.6972, 0.7285], ["Ga", 0.3433, 0.4604, 0.5913], ["O", 0.7638, 0.0807, 0.8868], ["O", 0.2971, 0.2356, 0.8]]}, "structure_after_r2scan": {"lattice_angstrom": [[10.88, 0.0, 0.0], [0.0, 10.88, 0.0], [0.0, 0.0, 32.709]], "sites_fractional": [["Si", 0.0192, 0.0071, 0.4156], ["Si", 0.2177, 0.2194, 0.4161], ["Si", 0.9764, 0.4701, 0.416], ["Si", 0.2619, 0.7665, 0.4144], ["Si", 0.4758, 0.9648, 0.4139], ["Si", 0.7707, 0.263, 0.4145], ["Si", 0.5165, 0.516, 0.4187], ["Si", 0.7221, 0.7264, 0.4204], ["Si", 0.1191, 0.3668, 0.3738], ["Si", 0.374, 0.1224, 0.3772], ["Si", 0.1253, 0.8732, 0.3724], ["Si", 0.3722, 0.619, 0.3762], ["Si", 0.623, 0.3729, 0.3765], ["Si", 0.8755, 0.1177, 0.375], ["Si", 0.6236, 0.8656, 0.3743], ["Si", 0.8732, 0.6249, 0.3788], ["Si", 0.9958, 0.244, 0.3318], ["Si", 0.2506, 0.0006, 0.3324], ["Si", 0.996, 0.7472, 0.3337], ["Si", 0.2475, 0.4956, 0.3337], ["Si", 0.4978, 0.2491, 0.3342], ["Si", 0.7479, 0.9962, 0.3334], ["Si", 0.4963, 0.7437, 0.3326], ["Si", 0.7485, 0.5011, 0.3343], ["Si", 0.125, 0.125, 0.291], ["Si", 0.375, 0.375, 0.291], ["Si", 0.125, 0.625, 0.291], ["Si", 0.375, 0.875, 0.291], ["Si", 0.625, 0.125, 0.291], ["Si", 0.875, 0.375, 0.291], ["Si", 0.625, 0.625, 0.291], ["Si", 0.875, 0.875, 0.291], ["Si", 0.0, 0.0, 0.2495], ["Si", 0.25, 0.25, 0.2495], ["Si", 0.0, 0.5, 0.2495], ["Si", 0.25, 0.75, 0.2495], ["Si", 0.5, 0.0, 0.2495], ["Si", 0.75, 0.25, 0.2495], ["Si", 0.5, 0.5, 0.2495], ["Si", 0.75, 0.75, 0.2495], ["Si", 0.125, 0.375, 0.2079], ["Si", 0.375, 0.125, 0.2079], ["Si", 0.125, 0.875, 0.2079], ["Si", 0.375, 0.625, 0.2079], ["Si", 0.625, 0.375, 0.2079], ["Si", 0.875, 0.125, 0.2079], ["Si", 0.625, 0.875, 0.2079], ["Si", 0.875, 0.625, 0.2079], ["Si", 0.0, 0.25, 0.1663], ["Si", 0.25, 0.0, 0.1663], ["Si", 0.0, 0.75, 0.1663], ["Si", 0.25, 0.5, 0.1663], ["Si", 0.5, 0.25, 0.1663], ["Si", 0.75, 0.0, 0.1663], ["Si", 0.5, 0.75, 0.1663], ["Si", 0.75, 0.5, 0.1663], ["Si", 0.125, 0.125, 0.1247], ["Si", 0.375, 0.375, 0.1247], ["Si", 0.125, 0.625, 0.1247], ["Si", 0.375, 0.875, 0.1247], ["Si", 0.625, 0.125, 0.1247], ["Si", 0.875, 0.375, 0.1247], ["Si", 0.625, 0.625, 0.1247], ["Si", 0.875, 0.875, 0.1247], ["Si", 0.9998, 0.0023, 0.083], ["Si", 0.2508, 0.2504, 0.0817], ["Si", 0.9983, 0.5053, 0.0832], ["Si", 0.2551, 0.7469, 0.0839], ["Si", 0.5002, 0.9985, 0.0825], ["Si", 0.7457, 0.2565, 0.083], ["Si", 0.5007, 0.4991, 0.0808], ["Si", 0.7501, 0.752, 0.0813], ["Si", 0.1245, 0.3816, 0.0423], ["Si", 0.3801, 0.1271, 0.0392], ["Si", 0.1288, 0.873, 0.0441], ["Si", 0.3835, 0.6322, 0.0393], ["Si", 0.6224, 0.3749, 0.0362], ["Si", 0.8791, 0.1378, 0.0434], ["Si", 0.6213, 0.8729, 0.0391], ["Si", 0.8833, 0.6359, 0.0386], ["Si", 0.9763, 0.2866, 0.0007], ["Si", 0.2694, 0.9762, 0.0039], ["Si", 0.0442, 0.7345, 0.997], ["Si", 0.2387, 0.5205, 0.0029], ["Si", 0.5296, 0.2144, 0.9933], ["Si", 0.7413, 0.0214, 0.0069], ["Si", 0.4804, 0.7737, 0.9916], ["Si", 0.7675, 0.497, 0.0004], ["Zn", 0.4238, 0.4071, 0.7012], ["Ga", 0.0121, 0.9919, 0.7142], ["O", 0.8972, 0.445, 0.5799], ["O", 0.2351, 0.7013, 0.7739], ["O", 0.5215, 0.7354, 0.9463], ["O", 0.7964, 0.8146, 0.9025], ["O", 0.3574, 0.464, 0.6467], ["Ga", 0.2643, 0.0814, 0.7726], ["O", 0.158, 0.4914, 0.6089], ["Zn", 0.1695, 0.4213, 0.4786], ["Zn", 0.103, 0.0995, 0.6266], ["O", 0.9632, 0.6319, 0.7463], ["Ga", 0.0841, 0.7521, 0.7523], ["O", 0.8728, 0.3933, 0.9844], ["O", 0.0377, 0.5096, 0.459], ["Ga", 0.9463, 0.9569, 0.8066], ["Ga", 0.7325, 0.8963, 0.7664], ["O", 0.1652, 0.045, 0.5738], ["O", 0.2036, 0.027, 0.9614], ["Zn", 0.6645, 0.4135, 0.6665], ["Ga", 0.7015, 0.6954, 0.6311], ["Ga", 0.8918, 0.5923, 0.6944], ["O", 0.6198, 0.9992, 0.7455], ["O", 0.9722, 0.6945, 0.5146], ["O", 0.0411, 0.2572, 0.639], ["Ga", 0.3722, 0.7638, 0.5668], ["Ga", 0.8021, 0.0185, 0.5607], ["O", 0.6611, 0.7638, 0.741], ["O", 0.7912, 0.894, 0.8201], ["O", 0.0715, 0.846, 0.8012], ["O", 0.3633, 0.338, 0.555], ["Ga", 0.0929, 0.42, 0.8447], ["Ga", 0.1652, 0.9112, 0.916], ["Ga", 0.0913, 0.8946, 0.566], ["O", 0.0499, 0.827, 0.617], ["Zn", 0.8796, 0.6058, 0.5544], ["O", 0.7521, 0.7825, 0.4671], ["O", 0.8369, 0.1778, 0.5604], ["Zn", 0.4439, 0.6385, 0.6492], ["O", 0.6943, 0.3278, 0.8655], ["Ga", 0.2097, 0.3675, 0.7683], ["O", 0.75, 0.5129, 0.712], ["Zn", 0.0732, 0.1757, 0.9051], ["O", 0.0237, 0.0032, 0.9], ["O", 0.1183, 0.1141, 0.43], ["Ga", 0.6588, 0.4722, 0.8395], ["O", 0.6521, 0.6106, 0.8731], ["Zn", 0.3506, 0.0057, 0.689], ["O", 0.774, 0.3023, 0.6418], ["O", 0.6298, 0.3659, 0.5702], ["O", 0.8426, 0.7201, 0.6612], ["O", 0.3137, 0.97, 0.8958], ["O", 0.2412, 0.2475, 0.8989], ["O", 0.5329, 0.5131, 0.8016], ["Zn", 0.3331, 0.0332, 0.5913], ["Ga", 0.8965, 0.8384, 0.4928], ["O", 0.9511, 0.0386, 0.6652], ["O", 0.5822, 0.7986, 0.6517], ["O", 0.486, 0.128, 0.6032], ["Zn", 0.5018, 0.7246, 0.8885], ["Zn", 0.5496, 0.142, 0.7191], ["O", 0.4736, 0.1425, 0.8555], ["O", 0.9348, 0.1236, 0.8161], ["O", 0.4054, 0.4241, 0.8737], ["Ga", 0.3876, 0.5379, 0.831], ["O", 0.4795, 0.2216, 0.9449], ["O", 0.6438, 0.1183, 0.9859], ["O", 0.6175, 0.622, 0.4317], ["O", 0.2319, 0.5357, 0.5177], ["Zn", 0.7353, 0.3574, 0.744], ["O", 0.5153, 0.1962, 0.5129], ["O", 0.3097, 0.4493, 0.9662], ["Zn", 0.8324, 0.2141, 0.8574], ["O", 0.9858, 0.3123, 0.8724], ["O", 0.9335, 0.9193, 0.5429], ["Ga", 0.4207, 0.9849, 0.8523], ["Ga", 0.1869, 0.8089, 0.6522], ["Ga", 0.5635, 0.8705, 0.706], ["O", 0.3064, 0.953, 0.8099], ["Ga", 0.7088, 0.9277, 0.869], ["O", 0.4586, 0.4696, 0.4633], ["O", 0.3973, 0.8446, 0.7165], ["O", 0.5503, 0.8812, 0.8613], ["O", 0.2468, 0.4056, 0.7169], ["Ga", 0.7839, 0.3122, 0.5854], ["O", 0.369, 0.1212, 0.7322], ["O", 0.4571, 0.906, 0.581], ["O", 0.7754, 0.4594, 0.7947], ["O", 0.2391, 0.4649, 0.8135], ["O", 0.3677, 0.8677, 0.4259], ["Zn", 0.9631, 0.4134, 0.9253], ["O", 0.7215, 0.2044, 0.4562], ["Ga", 0.5052, 0.2496, 0.5667], ["Zn", 0.3506, 0.2635, 0.8477], ["O", 0.5308, 0.0171, 0.6731], ["O", 0.3686, 0.8756, 0.9862], ["O", 0.2088, 0.661, 0.6899], ["Zn", 0.4075, 0.3158, 0.4914], ["O", 0.4585, 0.5852, 0.7161], ["O", 0.5403, 0.99, 0.4582], ["O", 0.1456, 0.4941, 0.8953], ["Ga", 0.2866, 0.4095, 0.9143], ["O", 0.1006, 0.8523, 0.7074], ["Ga", 0.0537, 0.6418, 0.8858], ["O", 0.8698, 0.3693, 0.4271], ["Zn", 0.5954, 0.5379, 0.5756], ["O", 0.2332, 0.9821, 0.6489], ["Ga", 0.9285, 0.5215, 0.7877], ["O", 0.8935, 0.9401, 0.7511], ["O", 0.4551, 0.7521, 0.5144], ["O", 0.9679, 0.9331, 0.4546], ["O", 0.206, 0.7883, 0.5434], ["O", 0.6041, 0.5539, 0.638], ["O", 0.5767, 0.3182, 0.7134], ["O", 0.4242, 0.5869, 0.5695], ["O", 0.1473, 0.7781, 0.8774], ["O", 0.3165, 0.7375, 0.6226], ["O", 0.01, 0.571, 0.8335], ["O", 0.0283, 0.2629, 0.9544], ["Ga", 0.6304, 0.1056, 0.4867], ["Zn", 0.3373, 0.1202, 0.9296], ["Ga", 0.569, 0.9667, 0.6196], ["Ga", 0.9773, 0.2099, 0.77], ["O", 0.0102, 0.4939, 0.6706], ["O", 0.138, 0.6216, 0.984], ["Ga", 0.2346, 0.7951, 0.8246], ["Zn", 0.5971, 0.2024, 0.8948], ["O", 0.827, 0.956, 0.9738], ["O", 0.0354, 0.8079, 0.9513], ["O", 0.7263, 0.6648, 0.5755], ["Zn", 0.6108, 0.5944, 0.7492], ["Ga", 0.759, 0.6459, 0.9151], ["Zn", 0.5877, 0.8486, 0.4994], ["Ga", 0.1406, 0.6749, 0.505], ["Zn", 0.8909, 0.8841, 0.6384], ["O", 0.8621, 0.2389, 0.7312], ["O", 0.6966, 0.9814, 0.5184], ["Zn", 0.4026, 0.5925, 0.5022], ["O", 0.9203, 0.5845, 0.9138], ["O", 0.3671, 0.6976, 0.8473], ["O", 0.7417, 0.9508, 0.609], ["Zn", 0.894, 0.2131, 0.672], ["O", 0.7113, 0.563, 0.9606], ["O", 0.2003, 0.7167, 0.4554], ["O", 0.0351, 0.3709, 0.7838], ["Ga", 0.0127, 0.4101, 0.619], ["Ga", 0.1936, 0.5032, 0.6686], ["O", 0.2607, 0.2862, 0.4595], ["Ga", 0.9093, 0.9131, 0.9302], ["O", 0.0987, 0.1002, 0.7488], ["Ga", 0.3351, 0.6944, 0.7278], ["Ga", 0.3122, 0.4668, 0.587], ["O", 0.7398, 0.0837, 0.8866], ["O", 0.2496, 0.2297, 0.7998]]}, "definitions": "The barrier for holes is the channel's valence edge less the insulator's, and that for electrons is the insulator's conduction edge less the channel's. By our own rule, the glass's valence edge passes over one filled level for every 20 anions, which in oxides usually puts it 0.2 to 0.7 eV under the highest, and with nitrogen can put it further. Its conduction edge passes over up to as many empty levels that are spread over fewer than ten atoms.", "notes_on_the_results": {"why_null": "Most of this design's stacks have no gap, so charge can cross their interfaces and pin the line-up. The mean barriers are left null, as are those of each stack with no gap."}, "run_times": ["r²SCAN and HSE06 on the channel's crystal in our DFT code (8 atoms): 26 s on 16 vCPUs (Intel Xeon).", "melt, quench and vibrations of the glass with PET-MAD, 6 runs (131 atoms): 2,308 to 2,856 s each on 4 vCPUs (AMD EPYC).", "r²SCAN relaxation of the glass in our DFT code, 6 runs (131 atoms): 234 to 1,365 s each on 16 vCPUs (AMD EPYC, Intel Xeon).", "levels of the glass in our DFT code, once with HSE06 and twice with dielectric-dependent PBE0, 6 runs (131 atoms): 646 to 1,236 s each on 16 vCPUs (Intel Xeon).", "melt and quench of the insulator on the channel with PET-MAD, 10 runs (242 atoms): 723 to 1,331 s each on 16 vCPUs (AMD EPYC, Intel Xeon).", "r²SCAN relaxation of the stack in our DFT code, 10 runs (242 atoms): 180 to 331 s each on 16 vCPUs (AMD EPYC, Intel Xeon)."]}